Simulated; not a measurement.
{"formula": "AgGaGeSe4", "space_group": "I-4", "property": "Seebeck coefficient against doping and temperature", "of": {"carriers": "electrons"}, "method": {"name": "Boltzmann equation at a constant relaxation time, on r²SCAN's bands with spin–orbit coupling and without rVV10", "program": "The DFT code and BoltzTraP2 26.3.1", "known_error": "In our only tests with gaps over 1 eV in r²SCAN, on three oxides and TiCoSb, whose gaps reach 2.2 eV, it fell short of all 14 measured coefficients, typically by a third."}, "notes": ["BoltzTraP2 interpolated the bands from 293 k-points that symmetry leaves distinct, and misses further points near the edges by about 2 meV.", "Each mass is that of one parabolic band with as many electrons and the same conductivity or Seebeck coefficient.", "The values without an axis are for grains of all orientations side by side.", "While one sign of carrier conducts, the coefficient depends on how the relaxation time changes with energy, and not on its length. The second set of values has scattering in proportion to the density of states, which in doped crystals missed measurements by more, nearly always falling short, and sometimes had the wrong sign.", "Doping only moves the Fermi level in the static crystal's bands, which is crude at 10²¹ per cm³. Phonon drag and polarons are left out, and whether the crystal can be so doped or so heated isn't calculated.", "The remaining notes are on the crystal's structure and ground state.", "r²SCAN+rVV10 puts Cu's and Ag's filled d levels too high, so such a compound's gap is typically 0.6 to 1.1 eV too narrow, and can close."], "caution": "Some of these results are doubtful; see the notes after them.", "values": {"net_doping_per_cm3": [1e+18, 1e+19, 1e+20, 1e+21], "seebeck_coefficient_microvolt_per_K": {"300 K": [-282, -114, -47, null], "600 K": [-384, -201, -107, -82], "900 K": [-484, -297, -170, -104]}, "seebeck_coefficient_with_scattering_by_density_of_states_microvolt_per_K": {"300 K": [-228, -71, 34, null], "600 K": [-315, -131, 11, 65], "900 K": [-384, -192, -32, 71]}, "seebeck_coefficient_by_axis_microvolt_per_K": {"a": {"300 K": [-282, -114, -45, null], "600 K": [-383, -200, -103, -86], "900 K": [-482, -295, -168, -108]}, "c": {"300 K": [-282, -114, -55, null], "600 K": [-386, -204, -116, -71], "900 K": [-489, -302, -175, -93]}}, "conductivity_over_relaxation_time_1e18_per_ohm_m_s": {"300 K": [0.14, 1.3, 8.5, null], "600 K": [0.12, 1.1, 7.4, 32], "900 K": [0.086, 0.82, 5.8, 27]}, "conductivity_over_relaxation_time_by_axis_1e18_per_ohm_m_s": {"a": {"300 K": [0.16, 1.5, 9.4, null], "600 K": [0.14, 1.3, 8.2, 34], "900 K": [0.097, 0.91, 6.4, 29]}, "c": {"300 K": [0.1, 0.97, 6.5, null], "600 K": [0.09, 0.85, 5.8, 27], "900 K": [0.066, 0.63, 4.6, 22]}}, "undoped_seebeck_coefficient_microvolt_per_K": {"900 K": -669}, "undoped_seebeck_coefficient_with_scattering_by_density_of_states_microvolt_per_K": {"900 K": -846}, "undoped_seebeck_coefficient_by_axis_microvolt_per_K": {"a": {"900 K": -676}, "c": {"900 K": -651}}, "undoped_conductivity_over_relaxation_time_1e18_per_ohm_m_s": {"900 K": 0.00043}, "undoped_conductivity_over_relaxation_time_by_axis_1e18_per_ohm_m_s": {"a": {"900 K": 0.00048}, "c": {"900 K": 0.00033}}, "undoped_carriers_of_each_sign_per_cm3": {"900 K": 4300000000000000.0}, "fermi_level_above_the_conduction_band_bottom_eV": {"300 K": [-0.02, 0.08, 0.29, null], "600 K": [-0.1, 0.04, 0.25, 0.47], "900 K": [-0.22, -0.04, 0.18, 0.43]}, "conductivity_mass_in_electron_masses": {"300 K": [0.2, 0.22, 0.33, null], "600 K": [0.23, 0.25, 0.38, 0.89], "900 K": [0.33, 0.34, 0.49, 1.1]}, "seebeck_mass_in_electron_masses": {"300 K": [0.19, 0.2, 0.34, null], "600 K": [0.21, 0.22, 0.42, 1.4], "900 K": [0.31, 0.33, 0.53, 1.3]}, "highest_power_factor_over_relaxation_time_1e10_W_per_m_K2_s": {"300 K": 8.9, "600 K": 21, "900 K": 29}, "doping_at_that_power_factor_per_cm3": {"300 K": 1e+21, "600 K": 9e+20, "900 K": 8e+20}, "seebeck_coefficient_at_that_power_factor_microvolt_per_K": {"300 K": -50, "600 K": -85, "900 K": -114}, "with_a_coefficient_of_at_least_100_microvolt_per_K": {"highest_power_factor_over_relaxation_time_1e10_W_per_m_K2_s": {"300 K": 1.7, "600 K": 18}, "doping_at_that_power_factor_per_cm3": {"300 K": 7e+18, "600 K": 4e+20}, "seebeck_coefficient_at_that_power_factor_microvolt_per_K": {"300 K": -138, "600 K": -100}}, "gap_of_these_bands_eV": 1.59}, "structure": {"cell": {"a": 5.765, "c": 10.458}, "sites": [["Ag", "2a", 0, 0, 0], ["Ga", "2c", 0, 0.5, 0.25], ["Ge", "2b", 0, 0, 0.5], ["Se", "8g", 0.2207, 0.2409, 0.6383]], "relaxed_in": "r²SCAN+rVV10", "starting_structure": "a calculated one, made by putting other elements into a structure from the Materials Project or the Crystallography Open Database and relaxing it with the learned potential PET-OMat"}, "ground_state": {"method": "r²SCAN+rVV10", "program": "dft", "energy_above_hull_meV_per_atom": 0, "magnetic_order": "none"}, "notes_on_the_results": {"notes": ["The bands have a gap of 1.59 eV, against a gap of 1.69 eV without spin–orbit coupling.", "Within 0.3 eV of their bottom, the conduction bands have minima at Γ (one valley) and at the zone-boundary point k = (0, 0, 1) (one valley, 0.29 eV higher). Here k is in the reciprocal axes of the conventional cell. Valleys with a barrier of under 15 meV between them count as one.", "The undoped values hang on the gap, and the coefficient above all on the assumption that electrons and holes have the same relaxation time. At 900 K they hold only for a perfect crystal, since a real one's defects can outnumber so few carriers. At 900 K the coefficient can be tens of μV/K off, since the sums count no state over 18 kT from the Fermi level. At 300 and 600 K the gap is too wide for the sums to give them.", "A null Seebeck coefficient at one doping is where the Fermi level would lie over 0.5 eV beyond the gap, which wasn't calculated.", "The highest power factor is sought among the dopings of 10¹⁷ to 10²¹ per cm³ that give the coefficient the carriers' own sign, and leave the Fermi level within 0.5 eV of the gap. At 300 K it is still rising at one of those limits. At 300 and 600 K its coefficient is under 100 μV/K in size, so the carriers' own conduction of heat would leave a poor thermoelectric."]}, "run_times": {"this_property": ["r²SCAN single point, 2 runs (7 atoms): 10 s (4×4×4 k-mesh) and 19 s (245 k-points) on 4 vCPUs (AMD EPYC).", "r²SCAN single point with band energies, 3 runs (7 atoms, 4×4×4 k-mesh): from 12 s (bands at 13 k-points) to 22 s (bands at 62 k-points) on 4 vCPUs (AMD EPYC), summing to 46 s.", "r²SCAN+SOC single point with band energies, 3 runs (7 atoms, 4×4×4 k-mesh): from 16 s (bands at 39 k-points) to 37 s (bands at 159 k-points) on 16 vCPUs (AMD EPYC), summing to 83 s.", "r²SCAN+SOC single point with band energies (7 atoms, 4×4×4 k-mesh, bands at 3 k-points): 20 s on 4 vCPUs (AMD EPYC).", "BoltzTraP2, band interpolation and Boltzmann transport (7 atoms, 12 bands, 293 irreducible k-points): 13 s on 4 vCPUs (AMD EPYC).", "BoltzTraP2, band interpolation and search for valleys (7 atoms, 12 bands, 293 irreducible k-points): 11 s on 4 vCPUs (AMD EPYC).", "Together these used 30 vCPU-minutes."]}}